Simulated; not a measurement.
{"formula": "CaY6Se8", "space_group": "Fm-3m", "property": "relaxed structure and formation energy", "method": {"name": "r²SCAN+rVV10", "program": "dft"}, "notes": ["A learned potential took the relaxation's first steps, and DFT finished it. No distortion of lower symmetry was looked for, except any that an order of spins or orbitals brings, so the crystal may be unstable against one.", "The hull is built from a list of measured and predicted phases of these elements, in the same method. Most of those were relaxed by a learned potential and then loosely by DFT, which in a few left the potential's cell as it was.", "In our tests the cohesive energies of 22 transition metals missed by 0.4 eV per atom on average, and a compound carries its elements' errors in proportion.", "The states at the Fermi level are averaged over about 0.1 eV.", "A label such as Se1 counts that element's sites, in the structure's order.", "The formation energy is relative to fcc Ca, hcp Y (ferromagnetic in r²SCAN+rVV10, unlike the real metal; the moments lower that metal by about 40 meV per Y atom) and trigonal Se.", "Our list of phases has no other structure of this formula, so none was compared."], "values": {"formation_energy_eV_per_atom": -2.156, "energy_above_hull_meV_per_atom": 14, "cohesive_energy_eV_per_atom": 5.48, "band_gap_eV": 0.0, "states_at_fermi_level_per_eV_per_atom": 0.24, "unenhanced_sommerfeld_coefficient_mJ_per_K2_per_mol_of_atoms": 0.57, "density_g_per_cm3": 5.32, "volume_Å3_per_atom": 25.08, "magnetic_order": "none", "dimensions_of_bonding": 3, "is_polar": false, "nearest_neighbours_Å": {"Y–Se": 2.86, "Ca–Se": 2.91}, "neighbours": {"Ca": "6 Se at 2.91 Å [CaSe₆ octahedron]", "Y": "6 Se at 2.86 Å [YSe₆ octahedron]", "Se1": "6 Y at 2.86 Å", "Se2": "4 Y at 2.86 Å and 1 Ca at 2.91 Å"}, "lowest_mixture_of_other_formulas": [{"formula": "Y5Se6", "space_group": "C2/m", "share_of_atoms": 0.733, "formation_energy_eV_per_atom": -2.163, "structure_is_from": "Alexandria"}, {"formula": "CaY2Se3", "space_group": "P-3m1", "share_of_atoms": 0.2, "formation_energy_eV_per_atom": -2.143, "structure_is_from": "OQMD"}, {"formula": "CaSe", "space_group": "Fm-3m", "share_of_atoms": 0.067, "formation_energy_eV_per_atom": -2.337, "structure_is_from": "the Materials Project"}], "energy_above_that_mixture_meV_per_atom": 14}, "structure": {"cell": {"a": 11.459}, "sites": [["Ca", "4a", 0, 0, 0], ["Y", "24d", 0, 0.25, 0.25], ["Se", "8c", 0.25, 0.25, 0.25], ["Se", "24e", 0.2537, 0, 0]], "relaxed_in": "r²SCAN+rVV10", "before_relaxation": {"source": "a calculated one from the Alexandria database", "space_group": "Fm-3m", "cell": {"a": 11.546}, "sites": [["Ca", "4a", 0, 0, 0], ["Y", "24d", 0, 0.25, 0.25], ["Se", "8c", 0.25, 0.25, 0.25], ["Se", "24e", 0.2539, 0, 0]]}}, "notes_on_the_results": {"notes": ["Through its 6 Se, Ca shares edges with 12 Y. Through its 6 Se, Y shares edges with 2 Ca and 8 Y, and corners with 6 Y (Y–Se–Y 178 to 180°).", "The relaxed crystal is itself among the listed phases, one from Alexandria.", "No lower state came from starting with parallel spins."], "on_the_method": {"known_error": "On compounds with a large volume per atom in our tests, it missed measured formation enthalpies by 0.06 eV per atom and volumes by 1.7% on average. Its competing phases and elements may have used any of our builds. Put on one zero, their energies agreed within 0.13 meV per atom in nine of ten, but about one magnetic run in fifty ended in another state."}}, "run_times": {"relaxation_and_ground_state": ["The learned potential PET-MAD, first guess at the structure, which DFT may not use (15 atoms): 11 s on 4 vCPUs (AMD EPYC).", "r²SCAN+rVV10 single point, 5 runs (15 atoms): from 9 s (5×5×5 k-mesh, light settings) to 14 s (5×5×5 k-mesh, spin-polarised, light settings) on 4 vCPUs (AMD EPYC), summing to 62 s.", "r²SCAN+rVV10 relaxation (15 atoms, 5×5×5 k-mesh, 4 steps): 9 s on 16 vCPUs (AMD EPYC).", "r²SCAN+rVV10 single point with band energies (15 atoms, 5×5×5 k-mesh, bands at 29 k-points): 9 s on 16 vCPUs (AMD EPYC).", "Together these used 9.7 vCPU-minutes."]}}